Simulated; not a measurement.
{"formula": "AgPaCl6", "space_group": "C2/m", "property": "spin–orbit splittings at the band edges", "method": {"name": "r²SCAN with spin–orbit coupling", "program": "dft", "known_error": "In our tests on 11 semiconductors with no atom heavier than tellurium, r²SCAN's split-off energies were typically 5% under the measured ones (in Carrier and Wei, arXiv:cond-mat/0403409), while its gaps are usually too narrow, and its spin splittings have had only one test against measurement (Sakano et al., arXiv:1205.3005)."}, "notes": ["The bands, and so the gap, were made self-consistent with spin–orbit coupling, with no atom moved.", "The crystal has an inversion, which with time reversal keeps every level twofold, so no band's spins are split.", "Coordinates of k are in the reciprocal axes of the conventional cell.", "The remaining notes are on the crystal's structure and ground state.", "Few compounds of Pa have been made, so a missing competing phase is likelier than usual.", "Where empty 5f levels set the gap, that in r²SCAN+rVV10 can be far narrower than a hybrid functional's, and we haven't tested it against measurement.", "With spin–orbit coupling a gap in r²SCAN+rVV10 is usually too narrow, so it needn't be nearer the real one than the gap without."], "structure": {"cell": {"a": 6.542, "b": 11.027, "c": 6.459, "beta": 109.96}, "sites": [["Ag", "2a", 0, 0, 0], ["Pa", "2d", 0, 0.5, 0.5], ["Cl", "4i", 0.2562, 0, 0.7328], ["Cl", "8j", 0.2342, 0.3327, 0.7456]], "relaxed_in": "r²SCAN+rVV10", "starting_structure": "a calculated one from the Open Quantum Materials Database"}, "values": {"r²SCAN_gap_without_the_coupling_eV": 1.6, "r²SCAN_gap_with_the_coupling_eV": 1.44, "valence_top_at": "zone-boundary point k = (0, 1, 0)", "conduction_bottom_at": "Γ", "valence_spin_splitting_meV": 0, "valence_spin_splitting_coefficient_α_eV_Å": 0, "conduction_spin_splitting_meV": 0, "conduction_spin_splitting_coefficient_α_eV_Å": 0}, "ground_state": {"method": "r²SCAN+rVV10", "program": "dft", "energy_above_hull_meV_per_atom": 0, "magnetic_order": "none"}, "notes_on_the_results": {"notes": ["Without the coupling, neither edge is a threefold level that lies clear of the other bands, so no split-off energy is given."]}, "run_times": {"this_property": ["r²SCAN single point, 2 runs (8 atoms): 10 s (36 k-points) and 25 s (192 k-points) on 4 vCPUs (Intel Xeon).", "r²SCAN single point with band energies, 2 runs (8 atoms, 36 k-points): 11 s (bands at 24 k-points) and 20 s (bands at 84 k-points) on 4 vCPUs (Intel Xeon).", "r²SCAN+SOC single point with band energies (8 atoms, 36 k-points, with a search for the band edges over many further k-points): 15 s on 16 vCPUs (Intel Xeon).", "Together these used 8.4 vCPU-minutes."]}}